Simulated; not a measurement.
{"formula": "RbNp(PO4)2", "space_group": "C2/m", "property": "refractive index and optical absorption", "method": {"name": "r²SCAN by independent particles, moved to HSE06's gap, without excitons, local fields, phonons or spin–orbit coupling", "program": "dft", "known_error": "We have no test on magnets, and in our tests on 54 other crystals with direct gaps over 1.2 eV, it missed the refractive index measured below the gap by 3% on average."}, "notes": ["Spin–orbit coupling, which is left out, splits a partly filled f shell, and may change the gap and this spectrum markedly.", "The onsets share the error of HSE06's gap. We have no test on such magnets, and in our tests on four magnetic dioxides of actinides HSE06 missed the measured gap by 0.3 eV on average.", "Coordinates of k are in the reciprocal axes of the conventional cell.", "The remaining notes are on the crystal's structure and ground state.", "A partly filled 5f shell has several states in r²SCAN, and a calculation can end in one that is up to 0.1 eV per atom above the lowest, with another gap and another ranking of the magnetic orders.", "The ground state's moments on neptunium are the spins alone, without the orbital moments that spin–orbit coupling brings. The real moments on neptunium, and their order, may be quite different, or they may vanish.", "r²SCAN puts the filled 5f levels of neptunium too high and the empty ones too low, so the real gap may be much wider than r²SCAN's, as it was by 1.5 to 2 eV in our tests of three dioxides.", "With spin–orbit coupling a gap in r²SCAN is usually too narrow, so it needn't be nearer the real one than the gap without.", "r²SCAN can choose the wrong magnetic order, or give one to a crystal that really has none."], "caution": "Some of these results are doubtful; see the notes after them.", "values": {"refractive_index_at_long_wavelengths": 1.72, "electronic_permittivity": 2.95, "refractive_index_at_589_nm": 1.76, "refractive_index_at_589_nm_by_polarisation": {"at 12° from c": 1.74, "along b": 1.75, "at 17° from a": 1.8}, "birefringence_at_long_wavelengths": 0.046, "birefringence_at_589_nm": 0.059, "abbe_number": 19, "onset_of_direct_absorption_at_1_per_μm_eV": 3.23, "onset_above_band_gap_eV": 0.21, "onset_of_direct_absorption_at_10_per_μm_eV": 4.12, "direct_absorption_at_589_nm_per_μm": 0, "efficiency_of_an_ideal_solar_cell_0.5_μm_thick_by_direct_absorption_percent": 2.5}, "structure": {"cell": {"a": 8.739, "b": 5.515, "c": 8.507, "beta": 94.61}, "sites": [["Rb", "2a", 0, 0, 0], ["Np", "2c", 0, 0, 0.5], ["P", "4i", 0.3657, 0, 0.7106], ["O", "4i", 0.2331, 0, 0.572], ["O", "4i", 0.309, 0, 0.8696], ["O", "8j", 0.0355, 0.2732, 0.3227]], "relaxed_in": "r²SCAN", "starting_structure": "a calculated one from the Alexandria database"}, "ground_state": {"method": "r²SCAN", "program": "dft", "energy_above_hull_meV_per_atom": 25, "magnetic_order": "ferromagnetic", "kind_of_order_is_decided_in_this_method": false}, "notes_on_the_results": {"notes": ["Every transition is moved up by 1.93 eV, which makes the least direct gap 3.04 eV, as in HSE06. The band gap in HSE06 is 3.02 eV, and without phonons nothing is absorbed between the two.", "The transition across r²SCAN's least direct gap, at the zone-boundary point k = (1, 0, 0), is forbidden or nearly so: its Kane energy 2|p|²/m is under 0.01 eV. No transition at that point up to 3.0 eV higher has a mean Kane energy of 1 eV.", "Some polarisation reaches 1 per μm at 3.19 eV, and at 3.91 eV all of them do, a spread of 0.72 eV. The first polarisation lies along a and the last at 42° from a, 40° apart. In between, the strongest absorption falls back to 1.5 per μm, at 3.44 eV.", "Up to 10 eV, the mean ε₂, smoothed by 0.1 eV, has peaks of 1.9 at 4.9 eV, 2.2 at 5.4 eV, 1.6 at 6.0 eV and 1.2 at 7.7 eV.", "Sunlight (AM1.5G) offers 1.7 mA/cm² above the band gap of 3.02 eV, of which a film 500 nm thick on a mirror, with no reflection at its front, absorbs 1.0. With only the radiative loss of a perfect absorber with that gap, a film's efficiency would be 2.5%. That is as uncertain as the absorption near the edge.", "The shift exceeds the gap that it corrects, so the strength of the absorption near the edge is uncertain. Where that absorption is strong, the index is uncertain too, even at long wavelengths. In a magnet one shift for all transitions is crude, and those within an ion's own shell, which colour many such crystals, are missing. With Np, spin–orbit coupling could lower the edge by anything from almost nothing to about 1.2 eV, and no value from this spectrum is corrected for that. If p, d or f levels of Np form a band edge, spin–orbit coupling mixes them, which can brighten a weak or forbidden transition, though not one that parity forbids, and can shrink the spread between polarisations. r²SCAN misplaces the f levels of Np, so the transitions from or to them are unreliable.", "The remaining notes are on the crystal's structure and ground state.", "The magnetic order is undecided, since the lowest states are too close to rank with confidence."]}, "run_times": {"this_property": ["HSE06 single point with band energies, 2 runs (12 atoms, 36 k-points, bands at 3 k-points, spin-polarised): 72 s to 2.1 min each on 16 vCPUs (AMD EPYC).", "PBEsol+U single point, 2 runs (12 atoms, 18 k-points, spin-polarised): 8 to 14 s each on 4 vCPUs (Intel Xeon).", "PBEsol+U search for the lowest filling of the orbitals (12 atoms, 18 k-points, spin-polarised, light settings): 19 s on 4 vCPUs (Intel Xeon).", "r²SCAN single point with independent-particle optics, 2 runs (12 atoms, 196 k-points, spin-polarised): 26 s (1 k-point for the optics, 29 empty bands) and 2.6 min (54 empty bands, k·p interpolation between the k-points) on 16 vCPUs.", "Together these used 1.7 vCPU-hours."]}}